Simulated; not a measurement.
{"formula": "KZnP", "space_group": "P6_3/mmc", "property": "dielectric response", "method": {"name": "r²SCAN perturbation theory, at 0 K", "program": "dft", "known_error": "In our tests against measurements, in r²SCAN, electronic permittivities of main-group and closed-shell compounds were typically 4% too high (65 crystals), and static ones under 20 were 4% off (85, mostly measured at room temperature)."}, "notes": ["In our tests on crystals that have gaps under 1.5 eV and no Pb or Bi, the electronic permittivity was up to 40% off.", "The indices and the reflectance, at normal incidence, hold well below the gap and above the vibrations, and the polarisability is by Clausius and Mossotti's relation. A single permittivity is a mean over directions, and the single index and the reflectance follow from the mean electronic permittivity. The principal indices are listed lowest first, and the birefringence is their spread.", "Tensors have x along a and y in the plane of a and b, and a Born tensor is that of the atom at its site's listed position, with a row for each direction of the field.", "The listed frequencies are harmonic, at Γ and transverse, with each degenerate set given once. Stability away from Γ wasn't calculated.", "The remaining notes are on the crystal's structure and ground state.", "The gap in r²SCAN is typically 20 to 30% too narrow, by our tests."], "caution": "Some of these results are doubtful; see the notes after them.", "values": {"static_permittivity": 10.3, "electronic_permittivity": 6.86, "ionic_permittivity": 3.48, "refractive_index": 2.62, "principal_refractive_indices": [2.022, 2.872, 2.872], "birefringence": 0.85, "reflectance_below_the_gap": 0.2, "electronic_polarisability_Å3_per_formula_unit": 11.4, "static_permittivity_tensor": [[12.1, 0, 0], [0, 12.1, 0], [0, 0, 6.86]], "electronic_permittivity_tensor": [[8.25, 0, 0], [0, 8.25, 0], [0, 0, 4.09]], "born_charges_e": [{"site": "K", "mean": 1.09, "tensor": [[0.95, 0, 0], [0, 0.95, 0], [0, 0, 1.37]]}, {"site": "Zn", "mean": 1.41, "tensor": [[2.14, 0, 0], [0, 2.14, 0], [0, 0, -0.04]]}, {"site": "P", "mean": -2.5, "tensor": [[-3.09, 0, 0], [0, -3.09, 0], [0, 0, -1.34]]}], "infrared_active_frequencies_cm-1": [108, 149, 163, 323], "permittivity_that_each_adds": [0.92, 0.14, 0.79, 1.63], "other_optical_frequencies_cm-1": [60, 92, 93, 166, 181, 323], "highest_polar_longitudinal_frequency_cm-1": 368}, "structure": {"cell": {"a": 4.061, "c": 10.148}, "sites": [["K", "2a", 0, 0, 0], ["Zn", "2c", "1/3", "2/3", 0.25], ["P", "2d", "1/3", "2/3", 0.75]], "relaxed_in": "r²SCAN", "starting_structure": "a measured one from the Crystallography Open Database"}, "ground_state": {"method": "r²SCAN", "program": "dft", "energy_above_hull_meV_per_atom": 0, "magnetic_order": "none"}, "notes_on_the_results": {"notes": ["The k-mesh may be coarse for the vibrations. It wasn't refined further, since a small error in their forces would change the static permittivity by under 4%.", "The least direct gap is only 1.35 eV in r²SCAN, whose gaps are usually too narrow, so the electronic permittivity and the figures that grow with it may be too large. In our tests r²SCAN's ε∞ was 7% above measurement in GaAs, but 29% in Cu₂O, whose band edge has d states.", "Of the 3.48 that the ions add to the mean permittivity, 1.63 comes from the vibration at 323 cm⁻¹ (kinetic energy 70% P and 30% Zn), 0.92 from that at 108 cm⁻¹ (71% K and 22% Zn) and 0.79 from that at 163 cm⁻¹ (74% P and 20% K). The polar vibrations' mean frequency, weighted by what each adds and taken over inverse squares, is 163 cm⁻¹.", "The lowest optical vibration's kinetic energy is 70% Zn and 30% P, and the highest one's 70% P and 30% Zn.", "The structure's symmetry forbids piezoelectricity."]}, "run_times": {"this_property": ["r²SCAN DFPT Γ-point phonons, permittivity and Born charges with their ground state (6 atoms, 192 k-points, 1,350-point k-mesh for the density and further k-points of its own for the field's response): 76 s on 16 vCPUs (Intel Xeon)."]}}